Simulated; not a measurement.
{"formula": "SiP", "space_group": "R-3m", "property": "refractive index and optical absorption", "method": {"name": "r²SCAN+rVV10 by independent particles, moved to HSE06's gap, without excitons, local fields, phonons or spin–orbit coupling", "program": "dft", "known_error": "In our tests on 54 crystals with direct gaps over 1.2 eV, it missed the refractive index measured below the gap by 3% on average, while Abbe numbers were about a quarter too high, and absorption near the edge was often only half the measured."}, "notes": ["Local fields would lower the index and the absorption most for light polarised perpendicular to its layers. In our tests on four layered semiconductors, that index less the one within the layers was 0.2 to 0.6 too high, so a large birefringence may be half the real one, and a small one many times too small or of the wrong sign.", "The onsets share the error of HSE06's gap. In our tests on 150 semiconductors to which it gave 1 to 4 eV, HSE06 missed the measured gap by 0.3 eV on average, and was up to about 1 eV too narrow in ionic ones.", "Coordinates of k are in the reciprocal axes of the conventional cell."], "caution": "The crystal's structure or ground state is in some doubt; see the notes after the results.", "values": {"refractive_index_at_long_wavelengths": 3.02, "electronic_permittivity": 9.09, "refractive_index_at_589_nm": 3.32, "refractive_index_at_589_nm_by_polarisation": {"across c": 3.39, "along c": 3.17}, "birefringence_at_long_wavelengths": 0.216, "birefringence_at_589_nm": 0.212, "abbe_number": null, "onset_of_direct_absorption_at_1_per_μm_eV": 2.72, "onset_above_band_gap_eV": 1.62, "onset_of_direct_absorption_at_10_per_μm_eV": 2.91, "direct_absorption_at_589_nm_per_μm": 0, "efficiency_of_an_ideal_solar_cell_0.5_μm_thick_by_direct_absorption_percent": 2.6}, "structure": {"cell": {"a": 3.527, "c": 22.805}, "sites": [["Si", "6c", 0, 0, 0.0512], ["P", "6c", 0, 0, 0.2388]], "relaxed_in": "r²SCAN+rVV10", "starting_structure": "a calculated one from the Alexandria database"}, "ground_state": {"method": "r²SCAN+rVV10", "program": "dft", "energy_above_hull_meV_per_atom": 0, "magnetic_order": "none"}, "notes_on_the_results": {"notes": ["Every transition is moved up by 0.47 eV, which makes the least direct gap 2.72 eV, as in HSE06. The band gap in HSE06 is 1.10 eV, and without phonons nothing is absorbed between the two.", "The transition across r²SCAN+rVV10's least direct gap, at a point near k = (0, 0.24, 0.83), is allowed: its Kane energy 2|p|²/m is 1.05 eV, as a mean over polarisations (0.61 across c and 1.9 along c).", "The polarisations' onsets lie close together: their spread, from where one reaches 1 per μm to where all do, is 0.01 eV.", "Up to 10 eV, the mean ε₂, smoothed, has a peak of 26 at 5.2 eV.", "The mean index rises by 0.3217 from 656 to 486 nm, for an Abbe number of 7.2, which doesn't count, since the crystal absorbs at or near those wavelengths.", "Sunlight (AM1.5G) offers 44.3 mA/cm² above the band gap of 1.10 eV, of which a film 500 nm thick on a mirror, with no reflection at its front, absorbs 3.8 by direct transitions. With only the radiative loss of a perfect absorber with that gap, a film's efficiency would be 2.6%. With so indirect a gap a real film also absorbs with a phonon's help, as silicon does, and could be far more efficient.", "The remaining notes are on the crystal's structure and ground state.", "At its size, the gap in r²SCAN+rVV10 is typically 20 to 40% too narrow, by our tests, and can be under half the real one."]}, "run_times": {"this_property": ["HSE06 single point with band energies (4 atoms, 256 k-points, bands at 2 k-points): 9 s on 16 vCPUs (AMD EPYC).", "r²SCAN+rVV10 single point with independent-particle optics, 2 runs (4 atoms, 400 k-points): 8 s (1 k-point for the optics, 8 empty bands) and 39 s (17 empty bands) on 4 vCPUs (AMD EPYC).", "Together these used 5.5 vCPU-minutes."]}}